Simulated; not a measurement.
{"formula": "KCN7", "space_group": "P2_1/c", "property": "refractive index and optical absorption", "method": {"name": "r²SCAN by independent particles, moved to HSE06's gap, without excitons, local fields, phonons or spin–orbit coupling", "program": "dft", "known_error": "In our tests on 54 crystals with direct gaps over 1.2 eV, it missed the refractive index measured below the gap by 3% on average, while Abbe numbers were about a quarter too high, and absorption near the edge was often only half the measured."}, "notes": ["Local fields, which are strong in a molecule or a molecular ion, would lower the index most along its bonds, and can halve the birefringence.", "The remaining notes are on the crystal's structure and ground state.", "The gap in r²SCAN is typically 20 to 30% too narrow, by our tests."], "values": {"refractive_index_at_long_wavelengths": 1.72, "electronic_permittivity": 2.96, "refractive_index_at_589_nm": 1.76, "refractive_index_at_589_nm_by_polarisation": {"at 40° from c": 1.42, "along b": 1.72, "at 34° from a": 2.07}, "birefringence_at_long_wavelengths": 0.595, "birefringence_at_589_nm": 0.654, "abbe_number": 26, "onset_of_direct_absorption_at_1_per_μm_eV": 4.64, "onset_above_band_gap_eV": 0.02, "onset_of_direct_absorption_at_10_per_μm_eV": 5.39, "direct_absorption_at_589_nm_per_μm": 0, "efficiency_of_an_ideal_solar_cell_0.5_μm_thick_by_direct_absorption_percent": 0.0}, "structure": {"cell": {"a": 9.837, "b": 6.322, "c": 8.561, "beta": 95.66}, "sites": [["K", "4e", 0.1701, 0.233, 0.0749], ["C", "4e", 0.2828, 0.6874, 0.2598], ["N", "4e", 0.1141, 0.7239, 0.3905], ["N", "4e", 0.1613, 0.5875, 0.8616], ["N", "4e", 0.1896, 0.5756, 0.3271], ["N", "4e", 0.2696, 0.6046, 0.7779], ["N", "4e", 0.3795, 0.584, 0.1795], ["N", "4e", 0.4603, 0.2331, 0.956], ["N", "4e", 0.4595, 0.6926, 0.112]], "relaxed_in": "r²SCAN", "starting_structure": "a measured one from the Crystallography Open Database"}, "ground_state": {"method": "r²SCAN", "program": "dft", "energy_above_hull_meV_per_atom": 384, "magnetic_order": "none"}, "notes_on_the_results": {"notes": ["Every transition is moved up by 0.97 eV, which makes the least direct gap 4.64 eV, as in HSE06. That is also its band gap, to within 0.02 eV.", "The transition across r²SCAN's least direct gap, at Γ, is weak: its Kane energy 2|p|²/m is 0.19 eV, as a mean over polarisations. The first transition at that point whose mean Kane energy is 1 eV or more lies 0.80 eV higher.", "Some polarisation reaches 1 per μm at 4.64 eV, and at 4.73 eV all of them do, a spread of 0.09 eV. The first polarisation lies at 26° from c and the last at 37° from a, 85° apart.", "Up to 12 eV, the mean ε₂, smoothed, has peaks of 7.0 at 5.7 eV, 4.4 at 6.3 eV, 5.1 at 7.7 eV and 2.1 at 9.9 eV.", "The onsets share the error of HSE06's gap. In our tests on crystals other than halides to which it gave 4 to 6 eV, HSE06 missed 14 measured band gaps by 0.4 eV on average, nearly always too narrow, and 28 edges of absorption by as much, either way."]}, "run_times": {"this_property": ["HSE06 single point with band energies (36 atoms, 12 k-points, bands at 7 k-points): 48 s on 16 vCPUs (AMD EPYC).", "r²SCAN single point with independent-particle optics, 2 runs (36 atoms, 36 k-points): 14 s (1 k-point for the optics, 63 empty bands) and 6.3 min (111 empty bands) on 16 vCPUs (AMD EPYC).", "Together these used 2.0 vCPU-hours."]}}